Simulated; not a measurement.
{"formula": "NaPO3NH3", "space_group": "P6_3", "property": "electronic permittivity and Born charges", "method": {"name": "HSE06 perturbation theory, with the ions held, on the structure from r²SCAN", "program": "dft", "known_error": "In our tests of HSE06 on 19 crystals without moments, the electronic permittivity was typically 2% from the measured one, and at worst 35% too low, but no tested crystal was molecular or hydrogen-bonded."}, "notes": ["The indices and the reflectance, at normal incidence, hold well below the gap and above the vibrations, and the polarisability is by Clausius and Mossotti's relation. A single permittivity is a mean over directions, and the single index and the reflectance follow from the mean electronic permittivity. The principal indices are listed lowest first, and the birefringence is their spread.", "Tensors have x along a and y in the plane of a and b, and a Born tensor is that of the atom at its site's listed position, with a row for each direction of the field.", "The structure's stability wasn't tested in HSE06.", "The remaining notes are on the crystal's structure and ground state.", "The gap in r²SCAN is typically 20 to 30% too narrow, by our tests."], "values": {"electronic_permittivity": 2.36, "refractive_index": 1.54, "principal_refractive_indices": [1.513, 1.549, 1.549], "birefringence": 0.036, "reflectance_below_the_gap": 0.045, "electronic_polarisability_Å3_per_formula_unit": 6.38, "electronic_permittivity_tensor": [[2.4, 0, 0], [0, 2.4, 0], [0, 0, 2.29]], "born_charges_e": [{"site": "Na", "mean": 1.16, "tensor": [[1.21, 0.01, 0], [-0.01, 1.21, 0], [0, 0, 1.06]]}, {"site": "P", "mean": 2.98, "tensor": [[3.01, 0.26, 0], [-0.26, 3.01, 0], [0, 0, 2.92]]}, {"site": "O", "mean": -1.55, "tensor": [[-1.48, -0.28, 0.16], [-0.17, -1.97, 0.25], [0.22, 0.33, -1.2]]}, {"site": "N", "mean": -1.16, "tensor": [[-1.07, 0.09, 0], [-0.09, -1.07, 0], [0, 0, -1.34]]}, {"site": "H", "mean": 0.56, "tensor": [[1.06, 0.13, 0.27], [0.26, 0.29, 0.08], [0.44, 0.04, 0.33]]}]}, "structure": {"cell": {"a": 5.743, "c": 5.995}, "sites": [["Na", "2a", 0, 0, 0], ["P", "2b", "1/3", "2/3", 0.1901], ["O", "6c", 0.1495, 0.3739, 0.2485], ["N", "2b", "1/3", "2/3", 0.8923], ["H", "6c", 0.1549, 0.6473, 0.8314]], "relaxed_in": "r²SCAN", "starting_structure": "a calculated one from the Materials Project"}, "ground_state": {"method": "r²SCAN", "program": "dft", "energy_above_hull_meV_per_atom": 0, "magnetic_order": "none"}, "run_times": {"this_property": ["HSE06 single point (18 atoms, 3×3×3 k-mesh): 6 s on 16 vCPUs (AMD EPYC).", "HSE06 DFPT permittivity and Born charges with their ground state (18 atoms, 3×3×3 k-mesh, further k-points of its own for the field's response): 34 s on 16 vCPUs (AMD EPYC).", "Together these used 11 vCPU-minutes."]}}